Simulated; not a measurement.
{"formula": "K2H7P3O9", "space_group": "P-1", "property": "surface energy and band edges", "of": {"face": "(1 0 1)", "termination": "HO (out of HO3), with half a plane of H at 0.12 Å, PO at 0.88 Å, H at 1.89 Å, 2 O at 2.15 Å, half a plane of H at 2.26 Å, 2 O (out of HO3) at 2.39 Å and K at 2.67 Å beneath it as cut"}, "method": {"name": "r²SCAN on a slab, with HSE06 for the band edges that are marked so", "program": "dft", "known_error": "In our tests on ten faces, ionisation energies were on average 0.4 eV off in HSE06 and 0.8 in r²SCAN, and up to 1.1 and 1.7 too low (MgO), and seven faces' affinities 0.3 and 0.4 eV off on average, and up to 0.9 and 1.2; the surface energy is untested."}, "notes": ["The band edges are the crystal's own, and leave out the face's states in the gap.", "The cut isn't flat, but goes round some atoms.", "The cut breaks 12.8 K–O (2.71 to 2.93 Å) bonds per nm², besides 2.6 H···O (1.62 Å) hydrogen bonds, for the two new faces together.", "The slab is bare and stoichiometric. A learned potential (PET-OMat) chose its cut and starting positions, from which r²SCAN relaxed it, with its middle held. A reconstruction may have been missed.", "The remaining notes are on the crystal's structure and ground state.", "The gap in r²SCAN is typically 20 to 30% too narrow, by our tests."], "caution": "Some of these results are doubtful; see the notes after them.", "structure": {"cell": {"a": 7.601, "b": 8.504, "c": 8.984, "alpha": 78.63, "beta": 67.39, "gamma": 87.57}, "sites": [["K", "2i", 0.0871, 0.0784, 0.152], ["K", "2i", 0.1842, 0.5972, 0.0971], ["H", "2i", 0.1549, 0.5885, 0.5035], ["H", "2i", 0.202, 0.2554, 0.6355], ["H", "2i", 0.2497, 0.9146, 0.4222], ["H", "2i", 0.3531, 0.2949, 0.2503], ["H", "2i", 0.4243, 0.5186, 0.6628], ["H", "2i", 0.4293, 0.9147, 0.6239], ["H", "2i", 0.4485, 0.8228, 0.2101], ["P", "2i", 0.0337, 0.7189, 0.5158], ["P", "2i", 0.3558, 0.3658, 0.7555], ["P", "2i", 0.4398, 0.8955, 0.7785], ["O", "2i", 0.0035, 0.2406, 0.6408], ["O", "2i", 0.1338, 0.3213, 0.3228], ["O", "2i", 0.1521, 0.8601, 0.5299], ["O", "2i", 0.178, 0.3747, 0.9013], ["O", "2i", 0.2465, 0.9078, 0.9072], ["O", "2i", 0.3362, 0.264, 0.6354], ["O", "2i", 0.401, 0.9895, 0.2388], ["O", "2i", 0.4711, 0.7038, 0.2026], ["O", "2i", 0.4933, 0.2825, 0.1878]], "relaxed_in": "r²SCAN", "starting_structure": "a measured one from the Crystallography Open Database", "slab": {"atoms": 126, "thickness_A": 20.2, "surface_cell": {"a": 8.5, "b": 9.27, "gamma": 81.0}}}, "values": {"surface_energy_J_per_m2": 0.22, "ionisation_energy_eV": 7.67, "electron_affinity_eV": 0.39, "ionisation_energy_hse06_eV": 8.44, "electron_affinity_hse06_eV": 0.1, "gap_at_face_eV": 6.44, "filled_surface_states_above_valence_top_eV": 0.46, "empty_surface_states_below_conduction_bottom_eV": 0.39, "tensile_surface_stress_averaged_over_directions_N_per_m": 0.0, "outer_atoms_move_out_from_slab_middle_A": {"H": -1.77, "O": -1.66}}, "ground_state": {"method": "r²SCAN", "program": "dft", "energy_above_hull_meV_per_atom": 18, "magnetic_order": "none"}, "notes_on_the_results": {"notes": ["Relaxing moves H atoms by up to 3.2 Å, so the values are of a face that has rearranged, and may no longer end as it was cut.", "The lowest of the face's empty states lies only 0.78 eV under the vacuum level, and so may reach well outside the face.", "The gap is wider than any in our tests, so the band edges may be off by more than in those.", "Another cut of this face gives 0.16 J/m²."]}, "run_times": {"this_property": ["The learned potential PET-OMat, first guess at the structure, which DFT may not use (42 atoms): 18 s on 4 vCPUs (AMD EPYC).", "The learned potential PET-OMat, screening and relaxations of candidate slabs, 4 runs: from 4.0 min (at most 128 atoms, 1 face) to 32 min (at most 128 atoms, 13 faces) on 16 vCPUs (AMD EPYC), summing to 55 min.", "r²SCAN relaxation in a fixed cell, 8 runs (cell with vacuum): from 33 s (84 atoms, 6 k-points, 7 steps) to 77 s (126 atoms, 4 k-points, 9 steps) on 16 vCPUs, summing to 7.5 min.", "r²SCAN single point, 15 runs: from 8 s (42 atoms, 3×3×3 k-mesh) to 43 s (126 atoms, 9 k-points, cell with vacuum) on 16 vCPUs, summing to 5.8 min.", "r²SCAN single point with band energies, 6 runs: from 6 s (42 atoms, 12 k-points, bands at 1 k-point) to 96 s (126 atoms, 9 k-points, bands at 20 k-points, cell with vacuum) on 16 vCPUs, summing to 6.0 min.", "HSE06 single point with band energies (42 atoms, 12 k-points, bands at 4 k-points): 27 s on 16 vCPUs (Intel Xeon).", "HSE06 single point, 4 runs (84 atoms, 4 k-points, cell with vacuum): 62 to 97 s each on 16 vCPUs, summing to 5.0 min.", "Together these used 21 vCPU-hours.", "These runs were for 4 cuts of its faces together."]}}